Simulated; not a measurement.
{"formula": "NdMo2SbO9", "space_group": "C2/c", "property": "orbital make-up of the electronic states", "method": {"name": "r²SCAN, with Löwdin's projections of the states", "program": "our DFT code", "known_error": "In our tests on 61 crystals, our DFT code and VASP agreed within 0.05 eV on a centre and 1 point on a share nine times in ten, but another choice of orbitals often changes a share by 10 to 60% of itself, and typically moves a centre by 0.1 eV, or by 0.3 for an early metal's d and 0.7 for a metal's p."}, "notes": ["Our DFT code projects the states on free atoms' orbitals, made orthogonal by Löwdin's method, and our own script averages over energy, so counts and shares are approximate.", "A shell's centre is the mean energy of the middle 80% of its filled states, over all its element's atoms, and its marks are the means around their 10% and 90% points. Its count includes its share of the bonds, so a formally empty shell has one too.", "What a shell has below the lowest energy that is counted, as in the 2s bands of N, O and F, is left out, so its count can be short.", "Energies are from the valence-band top, and states are counted down to −12 eV, or −17 for Sb 5s. A shell may have gaps between its marks, so its centre is a mean and needn't be a level. Weight in a distant band can pull a mark far out, and the centre too.", "The shares of the highest filled and the lowest empty state are means over any states that are degenerate with them. Those within 0.3 eV can differ, since a flatter band nearby can outweigh that state.", "The rest of the states lies in shells that aren't named, such as most elements' outer s, or in no orbital, as between the atoms. Most metals' empty p shells aren't projected on, so their neighbours' counts and shares take in part of that weight.", "The d shell of Nd is wide enough to take in part of the neighbours' states, so its weight in the filled states can be too high.", "These states are calculated without spin–orbit coupling, which would split Sb 5p.", "The remaining notes are on the crystal's structure and ground state.", "Nd is calculated as trivalent, with its 4f electrons held in the core, so their moment and levels are left out. Its PAW file is pslibrary's, regenerated with an added f projector that was set by agreement with VASP.", "The gap in r²SCAN is usually too narrow, but the 4f levels that are left out, above all Pr's and Tb's, can really lie inside a wide gap, and make the real one narrower still.", "The ground state's values with spin–orbit coupling are our DFT code's without it, plus the changes that VASP finds in r²SCAN, since our DFT code can't add it with our PAW files that hold 4f electrons in the core."], "structure": {"cell": {"a": 13.111, "b": 14.446, "c": 10.925, "beta": 123.66}, "sites": [["Nd", "4e", 0, 0.1242, 0.25], ["Nd", "4e", 0, 0.674, 0.25], ["Mo", "8f", 0.1547, 0.1055, 0.0279], ["Mo", "8f", 0.2476, 0.1872, 0.6975], ["Sb", "8f", 0.1344, 0.4856, 0.537], ["O", "8f", 0.0182, 0.4433, 0.5994], ["O", "8f", 0.079, 0.0172, 0.9008], ["O", "8f", 0.0861, 0.2114, 0.9417], ["O", "8f", 0.1229, 0.2618, 0.28], ["O", "8f", 0.1413, 0.0863, 0.178], ["O", "8f", 0.1419, 0.1615, 0.5125], ["O", "8f", 0.1807, 0.2658, 0.7557], ["O", "8f", 0.1899, 0.4084, 0.9267], ["O", "8f", 0.206, 0.4199, 0.1966]], "relaxed_in": "r²SCAN", "starting_structure": "a calculated one from the Materials Project"}, "values": {"filled_shells": {"Nd 5d": {"electrons_per_atom": 1.1, "centre_eV": -3.35, "lower_mark_eV": -4.9, "upper_mark_eV": -1.6}, "Mo 4d": {"electrons_per_atom": 3.4, "centre_eV": -4.22, "lower_mark_eV": -5.0, "upper_mark_eV": -3.0}, "Sb 5s": {"electrons_per_atom": 1.5, "centre_eV": -5.64, "lower_mark_eV": -8.6, "upper_mark_eV": -0.3}, "Sb 5p": {"electrons_per_atom": 1.5, "centre_eV": -3.11, "lower_mark_eV": -5.3, "upper_mark_eV": -0.2}, "O 2p": {"electrons_per_atom": 4.8, "centre_eV": -2.55, "lower_mark_eV": -4.8, "upper_mark_eV": -1.0}}, "shares_within_0.3_eV_of_the_valence_band_top_percent": {"O 2p": 53, "Sb 5p": 22, "Sb 5s": 19, "Mo 4d": 2, "Nd 5d": 1, "the rest": 3}, "shares_within_0.3_eV_of_the_conduction_band_bottom_percent": {"Mo 4d": 51, "O 2p": 29, "Nd 5d": 8, "Sb 5p": 6, "the rest": 6}, "shares_of_the_highest_filled_state_percent": {"O 2p": 55, "Sb 5p": 22, "Sb 5s": 18, "Mo 4d": 1, "the rest": 3}, "shares_of_the_lowest_empty_state_percent": {"Mo 4d": 51, "O 2p": 24, "Nd 5d": 9, "Sb 5p": 9, "the rest": 7}}, "ground_state": {"method": "r²SCAN", "program": "our DFT code", "energy_above_hull_meV_per_atom": 0, "magnetic_order_without_4f_moments": "none"}, "run_times": {"this_property": ["Our DFT code, r²SCAN single point with density of states (52 atoms, 3×3×3 k-mesh, 294-point k-mesh for the density of states): 2.7 min on 16 vCPUs (AMD EPYC)."]}}